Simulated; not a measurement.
{"formula": "Y2Ir3ZnSi4", "space_group": "P-4m2", "property": "relaxed structure and formation energy", "method": {"name": "r²SCAN", "program": "dft", "known_error": "On alloys and other crystals with few anions or none in our tests, it missed measured formation enthalpies by 0.05 eV per atom and volumes by 1.5% on average. Its competing phases and elements may have used any of our builds. Put on one zero, their energies agreed within 0.13 meV per atom in nine of ten, but about one magnetic run in fifty ended in another state."}, "notes": ["A learned potential took the relaxation's first steps, and DFT finished it. No distortion of lower symmetry was looked for, except any that an order of spins or orbitals brings, so the crystal may be unstable against one.", "The values with spin–orbit coupling rest on a further run, with no atom moved. All the others leave it out.", "The hull is built from a list of measured and predicted phases of these elements, in the same method. Most of those were relaxed by a learned potential and then loosely by DFT, which in a few left the potential's cell as it was.", "In our tests the cohesive energies of 22 transition metals missed by 0.4 eV per atom on average, and a compound carries its elements' errors in proportion.", "The states at the Fermi level are averaged over about 0.1 eV.", "A label such as Ir1 counts that element's sites, in the structure's order.", "The formation energy is relative to hcp Y (ferromagnetic in r²SCAN, unlike the real metal; the moments lower that metal by about 40 meV per Y atom), fcc Ir, hcp Zn and diamond Si.", "Our list of phases has no other structure of this formula, so none was compared."], "structure": {"cell": {"a": 4.089, "c": 10.019}, "sites": [["Y", "2g", 0, 0.5, 0.2548], ["Ir", "1a", 0, 0, 0], ["Ir", "2g", 0, 0.5, 0.6255], ["Zn", "1b", 0.5, 0.5, 0], ["Si", "1c", 0.5, 0.5, 0.5], ["Si", "1d", 0, 0, 0.5], ["Si", "2g", 0, 0.5, 0.8604]], "relaxed_in": "r²SCAN", "before_relaxation": {"source": "a calculated one from the Alexandria database", "space_group": "P-4m2", "cell": {"a": 4.116, "c": 10.079}, "sites": [["Y", "2g", 0, 0.5, 0.2565], ["Ir", "1a", 0, 0, 0], ["Ir", "2g", 0, 0.5, 0.6253], ["Zn", "1b", 0.5, 0.5, 0], ["Si", "1c", 0.5, 0.5, 0.5], ["Si", "1d", 0, 0, 0.5], ["Si", "2g", 0, 0.5, 0.8602]]}}, "values": {"formation_energy_eV_per_atom": -0.954, "energy_above_hull_meV_per_atom": 64, "cohesive_energy_eV_per_atom": 5.93, "band_gap_eV": 0.0, "states_at_fermi_level_per_eV_per_atom": 0.45, "unenhanced_sommerfeld_coefficient_mJ_per_K2_per_mol_of_atoms": 1.05, "density_g_per_cm3": 9.24, "volume_Å3_per_atom": 16.75, "magnetic_order": "none", "formation_energy_with_spin_orbit_eV_per_atom": -0.949, "band_gap_with_spin_orbit_eV": 0.0, "states_at_fermi_level_with_spin_orbit_per_eV_per_atom": 0.45, "dimensions_of_bonding": 3, "is_polar": false, "nearest_neighbours_Å": {"Ir–Si": 2.35, "Zn–Si": 2.48, "Y–Si": 3.11}, "neighbours": {"Y": "8 Si (4 at 3.11 and 4 at 3.20 Å), 6 Ir (4 at 3.13 and 2 at 3.27 Å) and 2 Zn at 3.27 Å", "Ir1": "4 Si at 2.48 Å, 4 Zn at 2.89 Å and 4 Y at 3.27 Å", "Ir2": "5 Si (1 at 2.35 and 4 at 2.40 Å) and 4 Y at 3.13 Å", "Zn": "4 Si at 2.48 Å, 4 Ir at 2.89 Å and 4 Y at 3.27 Å", "Si1 and Si2": "4 Ir at 2.40 Å, 4 Si at 2.89 Å and 4 Y at 3.20 Å", "Si3": "3 Ir (1 at 2.35 and 2 at 2.48 Å), 2 Zn at 2.48 Å and 4 Y at 3.11 Å"}, "shortest_distances_of_other_pairs_Å": {"Ir–Ir": 3.83}, "lowest_mixture_of_other_formulas": [{"formula": "YIr2Si2", "space_group": "I4/mmm", "share_of_atoms": 0.454, "formation_energy_eV_per_atom": -1.175, "structure_is_from": "the Materials Project"}, {"formula": "Y2Ir3Si5", "space_group": "Ibam", "share_of_atoms": 0.395, "formation_energy_eV_per_atom": -1.048, "structure_is_from": "the Materials Project"}, {"formula": "Y2Zn17", "space_group": "R-3m", "share_of_atoms": 0.088, "formation_energy_eV_per_atom": -0.283, "structure_is_from": "the Materials Project"}, {"formula": "YZnSi", "space_group": "P6_3/mmc", "share_of_atoms": 0.063, "formation_energy_eV_per_atom": -0.727, "structure_is_by_analogy": true}], "energy_above_that_mixture_meV_per_atom": 64}, "notes_on_the_results": {"notes": ["No lower state came from starting with parallel or opposed spins."]}, "run_times": {"relaxation_and_ground_state": ["The learned potential PET-MAD, first guess at the structure, which DFT may not use (10 atoms): 18 s on 4 vCPUs (AMD EPYC).", "r²SCAN single point, 10 runs: from 12 s (10 atoms, 200 k-points, light settings) to 42 s (20 atoms, 98 k-points, spin-polarised, light settings) on 4 vCPUs (AMD EPYC), summing to 3.6 min.", "r²SCAN single point (20 atoms, 128 k-points, spin-polarised, light settings): 21 s on 16 vCPUs (AMD EPYC).", "r²SCAN relaxation (10 atoms, 256 k-points, 5 steps): 12 s on 16 vCPUs (AMD EPYC).", "r²SCAN single point with band energies (10 atoms, 256 k-points, bands at 148 k-points): 10 s on 16 vCPUs (AMD EPYC).", "r²SCAN single point with density of states (10 atoms, 147 k-points, 1,176-point k-mesh for the density of states): 18 s on 4 vCPUs (AMD EPYC).", "r²SCAN+SOC single point with density of states (10 atoms, 147 k-points, 1,176-point k-mesh for the density of states): 28 s on 16 vCPUs (AMD EPYC).", "Together these used 36 vCPU-minutes."]}}